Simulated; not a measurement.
{"material": "amorphous Hf₆₈Al₁₇Si₁₅ oxynitride with 50% N", "nominal_atomic_percent": {"Al": 6.71, "Hf": 26.86, "N": 30.25, "O": 30.25, "Si": 5.92}, "how_its_cells_were_made": "The learned potential PET-MAD-S 1.6 cooled 6 melts of about 102 atoms (starting temperature 4300 to 4500 K) at 94 to 98 K/ps, with its pressure corrected to DFT's, to 45% of their starting temperature, and then to 300 K in a few ps. VASP, in r²SCAN+rVV10 without spin, then relaxed each glass's atoms and volume at 0 K. Springs kept the hot anions from pairing. So fast a quench leaves more disorder than a real glass has, and the composition may really crystallise or unmix.", "cell": "Number 2 of 6. One cell's values scatter about the glass's.", "atoms_in_the_cell": {"Al": 7, "Hf": 28, "N": 31, "O": 32, "Si": 6}, "structure": {"method": "A learned potential's quench, last relaxed in r²SCAN+rVV10 by our DFT code.", "cubic_cell_side_angstrom": 10.954, "positions_angstrom": {"Al": [[1.39, 3.01, 0.71], [4.32, 7.97, 9.61], [1.54, 7.34, 8.77], [0.12, 9.03, 0.13], [3.27, 10.26, 9.39], [9.73, 3.48, 10.55], [2.96, 5.3, 10.83]], "Hf": [[5.07, 2.94, 1.49], [8.12, 0.97, 1.35], [7.5, 1.82, 4.1], [9.61, 9.78, 4.24], [3.7, 2.28, 9.16], [8.92, 6.57, 5.1], [6.24, 7.99, 3.38], [6.55, 8.24, 7.16], [4.37, 0.56, 3.67], [2.07, 9.31, 2.99], [7.81, 4.41, 2.23], [4.96, 4.78, 7.79], [8.3, 10.58, 9.5], [6.31, 6.28, 10.74], [0.85, 1.19, 8.84], [10.16, 6.55, 10.22], [8.32, 8.5, 1.05], [1.1, 6.84, 5.35], [10.48, 9.54, 7.37], [1.26, 4.37, 8.48], [10.63, 5.92, 2.36], [6.81, 2.94, 9.58], [1.02, 0.54, 5.22], [8.94, 1.45, 6.96], [2.02, 3.83, 3.66], [5.66, 0.94, 7.03], [3.18, 9.71, 6.66], [5.44, 10.04, 1.21]], "N": [[6.39, 4.39, 0.69], [10.3, 7.54, 1.02], [4.0, 0.38, 8.09], [1.32, 10.57, 7.22], [8.45, 2.16, 10.61], [6.28, 7.89, 1.34], [2.93, 5.68, 4.43], [10.84, 5.15, 4.66], [2.31, 0.64, 10.18], [8.71, 6.0, 3.13], [0.95, 2.59, 4.84], [7.23, 10.27, 0.31], [3.79, 2.85, 3.31], [3.58, 0.07, 1.85], [3.34, 4.48, 8.87], [10.92, 8.3, 9.23], [10.27, 8.05, 5.61], [2.92, 10.7, 4.78], [5.45, 1.72, 5.09], [10.01, 0.01, 5.85], [2.94, 8.55, 8.6], [10.55, 3.63, 7.1], [1.55, 9.64, 1.01], [5.32, 2.78, 7.94], [9.93, 0.37, 8.51], [0.44, 10.28, 3.66], [0.47, 2.98, 10.07], [6.4, 3.64, 3.49], [1.26, 7.26, 3.12], [6.21, 1.26, 2.1], [1.3, 5.9, 10.06]], "O": [[8.25, 8.64, 3.07], [1.99, 2.47, 7.89], [1.31, 1.51, 1.56], [8.15, 9.19, 7.99], [7.5, 0.7, 5.9], [5.9, 7.6, 8.95], [5.37, 9.65, 6.6], [8.57, 0.3, 3.26], [8.69, 2.68, 2.47], [4.46, 9.51, 10.49], [5.61, 9.87, 3.36], [7.17, 0.92, 8.47], [0.89, 4.15, 2.03], [3.09, 5.62, 1.71], [9.5, 4.8, 9.2], [6.46, 4.96, 9.08], [4.75, 4.29, 5.65], [2.51, 8.15, 5.68], [8.15, 7.1, 10.45], [9.63, 10.07, 0.23], [5.54, 6.23, 4.0], [3.81, 7.97, 2.96], [9.09, 2.78, 5.18], [8.05, 3.19, 7.81], [4.26, 6.51, 10.54], [8.52, 5.62, 6.82], [4.91, 6.58, 6.55], [3.11, 3.45, 0.33], [7.29, 7.77, 5.35], [1.23, 6.2, 7.36], [9.61, 4.83, 0.78], [5.24, 2.06, 10.56]], "Si": [[4.49, 5.88, 5.13], [5.07, 3.21, 4.42], [2.86, 6.64, 2.92], [9.13, 4.39, 7.65], [2.15, 0.26, 0.92], [10.6, 3.57, 5.36]]}}, "density": {"method": "The volume that VASP's r²SCAN+rVV10 gave after the learned potential's quench.", "known_error": "It was 4% from the measured density (root mean square) in 45 oxide glasses and dense films.", "g_per_cm3": 7.96}, "thermal_conductivity": {"method": "Calculated by the harmonic theory of Allen and Feldman, in r²SCAN+rVV10 without spin, by our plane-wave PAW DFT code. That relaxed the cell's atoms again at its volume, to 0.003 eV/Å, and found its force constants by perturbation theory, at 500 eV and Γ. They were interpolated to 4×4×4 wavevectors, with the long-ranged forces of the Born charges. A mode's diffusivity sums its couplings to the others by the heat flux, and we gave that sum's delta function a Gaussian's standard deviation of 1.2 meV, which is four spacings of the lower half of the modes. The modes have Bose–Einstein statistics, and the structure is frozen at every temperature. Anharmonicity, the long free paths of sound waves, any electrons' heat and a film's interfaces are left out.", "known_error": "It usually reads low, and it failed its check on films. For about 55 bulk oxide glasses at room temperature, it gave a median 0.8 of the measured value, and 0.65 to 1.1 for eight in ten. About a quarter of those were measured as diffusivities, which we multiplied by our own heat capacities. For 19 oxide and nitride films the median was 0.8 too, but that range was 0.5 to 1.6, and it predicted the changes between one laboratory's films no better than assuming none. In–Zn and In–Ga–Zn oxides read 0.45 to 0.75, and no oxide of Hf or Zr could be checked. Other temperatures are nearly unchecked, and the cold values can be much lower still, as Si₃N₄'s was at 100 K.", "at_300_k_w_per_m_k": 0.688, "along_x_y_and_z_at_300_k_w_per_m_k": [0.68, 0.712, 0.673], "by_temperature_w_per_m_k": {"100 K": 0.334, "150 K": 0.457, "200 K": 0.556, "250 K": 0.631, "300 K": 0.688, "400 K": 0.763, "500 K": 0.806, "600 K": 0.833}}, "dielectric_response": {"method": "Perturbation theory in r²SCAN+rVV10 by our DFT code, on a shifted 2×2×2 mesh, with the ions' part from the harmonic modes at Γ. One soft mode can dominate that part in a cell.", "known_error": "These weren't themselves checked against measurements. In 356 oxide cells both constants were a median 2% above those of a method in VASP, whose static constant erred by about 25% against measured oxides. That one was 1.6 to 1.8 times too high for five of nine films with much La or Zr, and only 0.4 to 0.6 of the four highest measured constants, those of Nb₂O₅, SrTa₂O₆, LaLuO₃ and a bismuth borate.", "electronic_dielectric_constant": 5.03, "static_dielectric_constant": 18.1, "mean_born_charges_e": {"Al": 2.83, "Hf": 4.67, "N": -2.99, "O": -2.44, "Si": 3.36}}, "run_times": ["r²SCAN+rVV10 relaxation, perturbation theory with a field and Allen–Feldman sums in our DFT code (104 atoms): 1,016 s on 16 vCPUs (AMD EPYC)."]}